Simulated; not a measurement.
{"material": "amorphous SiO₂/largely crystalline HfO₂ with an oxide layer of 75% V and 25% Sr", "family": "dipole layers between amorphous silica and largely crystalline hafnia", "design": {"dopant": "V", "codopant": "Sr", "share": 25}, "added_cations_1e14_per_cm2": {"Sr": 1.81, "V": 5.44}, "method": "Learned potentials made this structure. NEP89 quenched the two films, and PET-MAD relaxed them, and then, with every mass set to 25 u, melted the middle of the stack at 5000 K, held it at 3200 K for 4.5 ps, cooled it to 1400 K in 9 ps and then to 100 K, and relaxed it. r²SCAN at 500 eV (PAW, Γ point, dipole correction) then relaxed it for up to 12 steps, towards 0.12 eV/Å. Atoms tagged 0 stayed where the potentials put them, and those tagged 2 moved as one body. The undoped stacks' and crystalline oxides' values were calculated beforehand in the DFT code, with the same PAW files. A threshold shift is the vacuum step of a blank, which is the same stack with a layer of HfO₂, less this stack's.", "check_against_measurements": "This method missed its check: for six elements, differences between mean shifts were 0.32 V off, where 0.25 was allowed and predicting no change gives 0.44. That supports a large change's direction, and not its size. The other quantities are unchecked. Measured with Sr alone, in other stacks: the most negative of five caps of unknown dose (Kirsch et al., Applied Physics Letters, 2008), whose shifts were 0.25 to 0.6 V in size (Sivasubramani et al., VLSI Symposium 2007). No measured shift was compared for V.", "limits": "There is no silicon channel, gate metal or fixed charge, and the layer was put at the interface by hand. The potentials have no explicit long-range electrostatics. PET-MAD's energies favour large dipoles more than r²SCAN's do, so it probably exaggerates differences between layers. The slab's free faces can set its gap. The melt's height is fixed by an assumed volume for each oxide, which the added thickness mostly repeats.", "note": "This is one small glass. Its step scatters from glass to glass by 0.6 to 1.2 V, depending on the layer, so only the mean of many is a prediction. A state's shares are as the DFT code divides it among the atoms, and another division would give other shares.", "zero_of_the_shifts": "The blank only adds HfO₂ to HfO₂, which should shift nothing, yet its vacuum step lies 0.26 ± 0.05 V from that of the stack with no layer, for an unknown cause. So the zero of these shifts is unsure by about that much, and those from the blank were mostly more negative than the measured ones.", "threshold_shift_of_all_cells_V": {"mean": -0.378, "standard_error": 0.071, "cells": 126, "mean_from_the_stack_with_no_layer": -0.111}, "r2SCAN": {"vacuum_step_hafnia_less_silica_eV": -0.917, "slab_gap_eV": 2.193, "highest_filled_state_shares": {"O": 0.95, "Si": 0.0, "Hf": 0.03, "V": 0.01, "Sr": 0.0}, "lowest_empty_state_shares": {"O": 0.25, "Si": 0.0, "Hf": 0.02, "V": 0.72, "Sr": 0.0}, "threshold_shift_V": -0.924, "largest_force_left_eV_per_angstrom": 0.114, "dopants": {"Sr": {"effective_coordination_number": 5.15, "oxygen_bond_angstrom": 2.559, "share_of_its_oxygens_on_Si": 0.09, "share_of_its_oxygens_on_Hf": 0.73}, "V": {"effective_coordination_number": 3.57, "oxygen_bond_angstrom": 1.713, "share_of_its_oxygens_on_Si": 0.09, "share_of_its_oxygens_on_Hf": 0.55}}, "Si_O_Si_bridges": 47, "oxygens_on_one_Si": 2, "O_O_bonds": 0}, "structure_from_the_learned_potentials": {"cell_angstrom": [10.5, 10.5, 30.0], "elements": "O Si O Si O O Si Si O Si O Si O O O O Si O O O O Si Si O O O Si O O O O O Si O O O O Si O O O O Si O O Si Si Si O O O Si O O Si O O O O O O Si Si O O O O O Si Si Si Si O Hf O O Hf O O O Hf Hf O O O Hf O Hf O Hf O O Hf O O O O Hf O O O O O Hf Hf O O Hf Hf O O Hf Hf O Hf O O Hf O O O O O O O O Hf O Hf O Hf O O O O O O Hf O O O Hf Hf Hf O V V O V O O O O O Sr O O O V V O O O Sr O O V O O", "tags": "0011100001111100010101111001100101010111011010111111001101100000000000111122222221121211112122221211111121212222222221211112222111221212111121111111111111111111111111111", "positions_angstrom": [[10.264, 2.8, 5.494], [2.263, 7.018, 7.038], [4.34, 5.705, 12.637], [7.389, 0.579, 12.114], [4.238, 7.314, 10.639], [3.798, 2.827, 8.283], [10.419, 5.594, 7.533], [8.931, 3.667, 6.002], [3.517, 6.931, 6.035], [4.972, 7.066, 12.066], [5.302, 1.714, 9.986], [3.926, 2.556, 9.902], [7.968, 4.594, 11.8], [4.733, 9.834, 10.711], [2.628, 7.058, 8.618], [5.298, 7.05, 7.859], [6.586, 6.3, 8.451], [8.836, 0.33, 12.817], [7.691, 7.498, 8.516], [8.848, 6.694, 10.685], [1.378, 5.684, 6.855], [9.901, 1.448, 13.477], [4.65, 9.919, 12.32], [9.016, 2.7, 10.019], [0.878, 0.109, 11.069], [4.754, 1.205, 6.341], [3.985, 2.627, 6.678], [7.246, 10.475, 10.587], [1.032, 1.273, 13.224], [5.816, 10.239, 8.312], [1.142, 0.468, 6.124], [4.576, 8.397, 12.971], [9.658, 3.0, 8.564], [9.294, 6.708, 16.456], [2.437, 2.69, 6.13], [2.505, 3.875, 12.868], [10.167, 6.987, 8.31], [7.494, 5.964, 11.16], [4.104, 3.956, 10.677], [6.018, 0.092, 12.881], [7.506, 3.908, 5.216], [1.66, 8.275, 10.612], [5.815, 0.19, 9.846], [3.308, 9.922, 7.434], [9.649, 2.786, 12.589], [5.055, 7.336, 6.271], [0.692, 9.434, 10.008], [9.079, 7.574, 9.353], [6.51, 5.634, 9.906], [7.231, 2.177, 11.93], [9.641, 8.978, 9.888], [3.276, 4.784, 11.796], [1.452, 8.335, 6.53], [1.031, 9.946, 8.53], [2.683, 7.097, 10.204], [2.723, 1.817, 10.767], [5.306, 8.948, 6.048], [2.236, 5.742, 10.974], [6.584, 6.95, 12.076], [5.923, 6.235, 5.406], [10.247, 4.506, 8.716], [1.723, 9.815, 7.108], [6.281, 4.722, 5.977], [6.855, 5.044, 7.467], [4.933, 3.802, 6.049], [8.547, 2.899, 7.385], [9.44, 5.187, 6.312], [0.447, 2.175, 7.979], [0.943, 2.064, 6.409], [4.836, 10.209, 7.006], [1.986, 0.905, 11.938], [8.49, 3.102, 11.53], [4.037, 7.771, 20.644], [9.526, 1.387, 20.565], [0.679, 6.379, 24.721], [0.674, 8.821, 24.782], [9.428, 2.433, 24.359], [2.425, 6.428, 22.762], [4.174, 6.378, 24.719], [2.426, 1.181, 22.778], [2.425, 7.674, 24.351], [9.608, 6.706, 20.527], [7.781, 2.526, 20.812], [9.425, 9.153, 22.969], [7.55, 9.454, 17.236], [5.928, 2.433, 24.36], [1.06, 5.423, 17.289], [5.988, 1.415, 20.675], [5.929, 8.069, 19.026], [4.236, 9.348, 19.384], [5.922, 6.432, 22.761], [3.224, 0.101, 12.698], [0.678, 5.015, 23.244], [2.426, 3.899, 22.962], [7.677, 8.821, 24.784], [0.676, 3.577, 24.778], [7.49, 10.48, 21.064], [9.426, 7.677, 24.352], [3.528, 8.206, 17.81], [2.692, 0.313, 18.883], [7.72, 7.794, 20.924], [3.919, 5.258, 16.64], [4.29, 10.459, 21.092], [7.802, 9.211, 19.362], [4.176, 10.267, 23.26], [8.859, 2.561, 18.475], [9.429, 6.429, 22.765], [2.341, 6.48, 20.674], [7.677, 10.269, 23.262], [5.928, 3.903, 22.965], [7.677, 1.135, 24.737], [2.426, 2.43, 24.36], [0.676, 10.267, 23.261], [9.43, 3.899, 22.96], [7.679, 5.015, 23.241], [0.679, 1.134, 24.737], [4.174, 8.819, 24.78], [7.636, 4.031, 19.355], [4.177, 1.133, 24.735], [5.866, 0.179, 18.877], [5.806, 5.452, 19.123], [9.404, 5.264, 19.08], [0.688, 2.458, 20.337], [5.927, 9.157, 22.972], [7.68, 3.578, 24.775], [5.927, 1.185, 22.778], [5.925, 7.675, 24.351], [0.425, 1.471, 17.325], [4.817, 6.676, 17.744], [9.191, 7.895, 18.937], [4.176, 5.015, 23.243], [2.425, 9.154, 22.969], [7.58, 5.253, 21.039], [9.427, 1.18, 22.779], [0.931, 7.726, 20.17], [7.674, 6.38, 24.715], [9.565, 1.504, 15.056], [2.222, 1.322, 20.676], [0.7, 5.373, 21.16], [4.22, 5.217, 21.188], [4.175, 3.576, 24.776], [4.268, 3.966, 19.6], [2.473, 1.395, 16.994], [6.015, 6.747, 20.745], [4.585, 1.512, 16.889], [2.45, 4.568, 17.266], [9.264, 5.322, 17.24], [5.917, 2.894, 19.164], [6.832, 8.691, 15.842], [4.028, 2.446, 20.839], [3.099, 5.624, 18.935], [2.285, 6.088, 14.634], [2.777, 3.159, 18.395], [9.795, 3.729, 16.375], [3.307, 8.391, 15.201], [7.322, 1.614, 16.629], [0.194, 4.651, 14.162], [2.189, 10.243, 16.141], [6.042, 0.666, 17.011], [9.454, 2.161, 16.819], [7.752, 8.58, 14.567], [9.31, 0.032, 19.165], [7.647, 4.831, 17.349], [0.599, 9.185, 18.179], [5.742, 7.307, 16.096], [5.6, 10.003, 15.685], [1.75, 4.54, 14.387], [2.174, 3.353, 15.894], [0.707, 0.047, 21.174]]}, "structure_after_r2SCAN": {"cell_angstrom": [10.5, 10.5, 30.0], "elements": "O Si O Si O O Si Si O Si O Si O O O O Si O O O O Si Si O O O Si O O O O O Si O O O O Si O O O O Si O O Si Si Si O O O Si O O Si O O O O O O Si Si O O O O O Si Si Si Si O Hf O O Hf O O O Hf Hf O O O Hf O Hf O Hf O O Hf O O O O Hf O O O O O Hf Hf O O Hf Hf O O Hf Hf O Hf O O Hf O O O O O O O O Hf O Hf O Hf O O O O O O Hf O O O Hf Hf Hf O V V O V O O O O O Sr O O O V V O O O Sr O O V O O", "tags": "0011100001111100010101111001100101010111011010111111001101100000000000111122222221121211112122221211111121212222222221211112222111221212111121111111111111111111111111111", "positions_angstrom": [[10.264, 2.8, 5.494], [2.263, 7.018, 7.038], [4.334, 5.708, 12.632], [7.408, 0.573, 12.102], [4.241, 7.316, 10.635], [3.798, 2.827, 8.283], [10.419, 5.594, 7.533], [8.931, 3.667, 6.002], [3.517, 6.931, 6.035], [4.975, 7.063, 12.06], [5.313, 1.717, 9.987], [3.939, 2.561, 9.897], [7.97, 4.588, 11.8], [4.746, 9.825, 10.704], [2.628, 7.058, 8.618], [5.298, 7.05, 7.859], [6.586, 6.3, 8.451], [8.857, 0.318, 12.788], [7.691, 7.498, 8.516], [8.848, 6.69, 10.678], [1.378, 5.684, 6.855], [9.919, 1.436, 13.45], [4.665, 9.921, 12.312], [9.013, 2.695, 10.012], [0.896, 0.12, 11.054], [4.754, 1.205, 6.341], [3.985, 2.627, 6.678], [7.254, 10.472, 10.575], [1.05, 1.274, 13.206], [5.816, 10.239, 8.312], [1.142, 0.468, 6.124], [4.578, 8.397, 12.959], [9.658, 3.0, 8.564], [9.318, 6.701, 16.371], [2.437, 2.69, 6.13], [2.498, 3.864, 12.838], [10.167, 6.987, 8.31], [7.499, 5.96, 11.16], [4.111, 3.963, 10.666], [6.035, 0.085, 12.87], [7.506, 3.908, 5.216], [1.663, 8.278, 10.613], [5.82, 0.193, 9.844], [3.308, 9.922, 7.434], [9.659, 2.773, 12.569], [5.055, 7.336, 6.271], [0.694, 9.436, 10.009], [9.08, 7.577, 9.352], [6.515, 5.634, 9.905], [7.24, 2.17, 11.928], [9.645, 8.978, 9.894], [3.275, 4.783, 11.784], [1.452, 8.335, 6.53], [1.031, 9.946, 8.53], [2.685, 7.103, 10.202], [2.738, 1.816, 10.749], [5.306, 8.948, 6.048], [2.238, 5.749, 10.969], [6.584, 6.946, 12.073], [5.923, 6.235, 5.406], [10.247, 4.506, 8.716], [1.723, 9.815, 7.108], [6.281, 4.722, 5.977], [6.855, 5.044, 7.467], [4.933, 3.802, 6.049], [8.547, 2.899, 7.385], [9.44, 5.187, 6.312], [0.447, 2.175, 7.979], [0.943, 2.064, 6.409], [4.836, 10.209, 7.006], [2.004, 0.914, 11.923], [8.495, 3.1, 11.525], [4.076, 7.775, 20.571], [9.584, 1.387, 20.515], [0.722, 6.387, 24.662], [0.717, 8.828, 24.723], [9.471, 2.441, 24.301], [2.468, 6.436, 22.703], [4.217, 6.386, 24.66], [2.469, 1.188, 22.719], [2.468, 7.682, 24.292], [9.66, 6.711, 20.472], [7.837, 2.531, 20.743], [9.468, 9.161, 22.91], [7.604, 9.474, 17.183], [5.971, 2.44, 24.301], [1.085, 5.461, 17.239], [6.03, 1.429, 20.621], [5.969, 8.098, 18.991], [4.274, 9.365, 19.321], [5.965, 6.44, 22.702], [3.248, 0.116, 12.682], [0.721, 5.023, 23.185], [2.469, 3.906, 22.904], [7.72, 8.829, 24.725], [0.719, 3.585, 24.72], [7.523, 10.485, 20.999], [9.468, 7.684, 24.294], [3.567, 8.222, 17.753], [2.744, 0.342, 18.813], [7.77, 7.8, 20.875], [3.911, 5.338, 16.551], [4.332, 10.462, 21.029], [7.853, 9.214, 19.311], [4.219, 10.275, 23.201], [8.913, 2.584, 18.415], [9.472, 6.436, 22.706], [2.388, 6.487, 20.618], [7.72, 10.276, 23.204], [5.97, 3.911, 22.906], [7.72, 1.143, 24.678], [2.469, 2.438, 24.301], [0.719, 10.275, 23.202], [9.473, 3.906, 22.902], [7.722, 5.023, 23.183], [0.722, 1.141, 24.678], [4.217, 8.827, 24.722], [7.677, 4.044, 19.301], [4.22, 1.141, 24.677], [5.883, 0.21, 18.798], [5.847, 5.466, 19.06], [9.434, 5.281, 19.02], [0.737, 2.47, 20.28], [5.97, 9.165, 22.914], [7.722, 3.586, 24.716], [5.97, 1.192, 22.719], [5.968, 7.683, 24.292], [0.481, 1.505, 17.273], [4.856, 6.692, 17.702], [9.241, 7.902, 18.882], [4.219, 5.022, 23.184], [2.468, 9.161, 22.91], [7.614, 5.257, 20.982], [9.47, 1.187, 22.72], [0.985, 7.735, 20.11], [7.717, 6.388, 24.656], [9.582, 1.495, 15.023], [2.269, 1.334, 20.623], [0.745, 5.384, 21.093], [4.264, 5.222, 21.125], [4.218, 3.584, 24.717], [4.308, 3.972, 19.537], [2.535, 1.409, 16.935], [6.061, 6.759, 20.693], [4.64, 1.588, 16.789], [2.474, 4.6, 17.197], [9.295, 5.328, 17.178], [5.962, 2.91, 19.126], [6.872, 8.715, 15.806], [4.064, 2.457, 20.778], [3.142, 5.634, 18.867], [2.236, 6.098, 14.586], [2.826, 3.187, 18.318], [9.845, 3.745, 16.316], [3.264, 8.339, 15.17], [7.364, 1.639, 16.589], [0.171, 4.641, 14.085], [2.25, 10.265, 16.079], [6.072, 0.702, 16.952], [9.501, 2.178, 16.78], [7.772, 8.612, 14.511], [9.347, 0.048, 19.1], [7.676, 4.842, 17.284], [0.637, 9.203, 18.119], [5.796, 7.33, 16.068], [5.627, 10.016, 15.656], [1.721, 4.541, 14.342], [2.189, 3.373, 15.85], [0.756, 0.059, 21.104]]}, "run_times": ["melt and quench of 2 cells with the learned potential PET-MAD, 64 runs (169 atoms): 2,301 to 7,429 s each on 4 vCPUs (AMD EPYC, Intel Xeon).", "r²SCAN relaxation, 128 runs (169 atoms): 111 to 795 s each on 16 vCPUs (AMD EPYC, Intel Xeon).", "HSE06 single point, 4 runs (169 atoms): 723 to 1,147 s each on 16 vCPUs (AMD EPYC, Intel Xeon)."]}